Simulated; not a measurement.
{"molecule": "GeMe3(SiH3)", "what": "The cross section and rate for the ionisation of trimethyl(silyl)germane by electrons, with its polarisability, in the gas", "formula": "C3H12GeSi", "ligands": {"Me": "methyl", "SiH3": "silyl"}, "about": "Each species is calculated as one molecule in vacuum, in its lowest form found. Molecules are chosen to fill series, and some have never been made.", "series": ["The ions of GeMe3X, in the gas", "The ions of GeMeₙ(SiH3), in the gas", "The ions of GeMe₄₋ₙ(SiH3)ₙ, in the gas"], "method": {"structure": "The lowest form found of the neutral, a singlet, from starts that the learned potential OrbMol-v2 proposed. It was relaxed in ωB97X-D3(BJ), in PySCF.", "cross_section": "The binary-encounter-Bethe (BEB) model of Kim and Rudd (Phys. Rev. A 50, 3954), a formula with no fitted constant, on the binding and kinetic energies of Hartree–Fock orbitals from PySCF 2.15.1. Those are in def2-TZVP. The level with the largest share (96%) of the orbital that ωB97X-D3(BJ)'s ion lacks is moved to ωB97M-V's vertical ionisation energy, as is any that lies above that, and the others keep Hartree–Fock's energies, which are often too deep. The rates depend strongly on those levels, so they're rougher than the peak. It's the total over all the ions that a collision gives, but leaves out excitation followed by autoionisation. Orbitals of like energies are listed together. Atoms beyond Ne have that basis uncontracted, and SBKJC core potentials, after Huo and Kim (Chem. Phys. Lett. 319, 576). Ionisation from those cores is left out.", "on_G₀W₀'s_levels": "The same sum, on ωB97X-D3(BJ)'s orbitals in that basis, with their binding energies from PySCF's G₀W₀ (density-fitted, by analytic continuation), and with no level moved. Each estimates a band of the photoelectron spectrum, without spin–orbit coupling, though beyond about 20 eV a real band often breaks up into satellites. Levels that DFT puts deeper than 40 eV only keep DFT's energies, and are marked so. A level's make-up is Löwdin's, in the free atoms' orbitals.", "dipole_and_polarisability": "ωB97M-V without its VV10 term, in PySCF, with all electrons in x2c-TZVPPall and diffuse functions. The polarisability is the electronic part alone, from the dipole in small static fields."}, "checks_against_measurements": ["On 13 measured peak cross sections of main-group molecules (etchants, CO2 and halides of Si, Ga, Ge and Sn), BEB on Hartree–Fock's levels is off by a mean of 1.54 Å² (20.6%), and it misses the limits that were set beforehand (20% in values, 50% in their differences, and 85% of those with the right sign). Its mean signed error is -9.8%, and its largest is 3.71 Å². Its differences between related molecules are 38% off, and 10 of the 11 that are clearly not zero have the right sign. On those 13, BEB on G₀W₀'s levels is off by 22.7%, and misses the limits too. On 7 more (alcohols, oxides of nitrogen and C2H2), which are too few to judge, the two are off by 12.5% and 20.6%, or 16.1% and 19.5% with a rough value for SiMe4.", "The rates, and the cross sections away from the peak, aren't checked.", "On 240 measured photoelectron bands up to 20 eV, of 50 small closed-shell molecules with no metal (matched in order), G₀W₀ is off by a mean of 0.24 eV (1.6%) and at most 1.0 eV, which passes the limit of 3% that was set beforehand. On 58 measured first bands of closed shells, many with heavy atoms, G₀W₀ is off by a mean of 0.15 eV (1.3%) and at most 0.5 eV, which passes the limit of 3% that was set beforehand. Radicals' aren't checked.", "On 16 measured polarisabilities (of hydrides, halides, three metallocenes and OsO4), ωB97M-V is off by a mean of 0.31 Å³ (3.6%), which passes the limit of 6% that was set beforehand, as do its trends. It had no case like this one, so this counts as unchecked."], "vertical_ionisation_energy_eV": {"ωB97M-V": 9.43, "PBE0-D3(BJ)": 9.25, "r²SCAN-D4": 9.15, "B2GP-PLYP-D3(BJ)": 9.37, "CCSD(T)": 9.51}, "Hartree–Fock_orbitals_[binding_eV,kinetic_eV,electrons]": [[10.0, 17.9, 2, "moved to the ionisation energy"], [11.2, 26.7, 4], [13.0, 14.8, 4], [14.7, 25.9, 6], [15.3, 23.7, 6], [17.1, 17.2, 2], [19.8, 9.8, 2], [25.0, 32.9, 4], [26.2, 27.8, 2], [305.1, 435.9, 6]], "BEB_cross_section_Å²": {"10 eV": 0.118, "12 eV": 0.707, "15 eV": 2.36, "20 eV": 6.48, "30 eV": 12.1, "50 eV": 16.2, "70 eV": 16.7, "100 eV": 15.8, "200 eV": 12.0, "500 eV": 6.82, "1000 eV": 4.08}, "its_peak": {"eV": 66, "Å²": 16.7}, "BEB_rate_coefficient_for_Maxwellian_electrons_m³_per_s": {"kT = 2 eV": {"value": 4.2e-16, "with_the_methods'_highest_and_lowest_ionisation_energies": [4.1e-16, 4.6e-16]}, "kT = 3 eV": {"value": 3.5e-15, "with_the_methods'_highest_and_lowest_ionisation_energies": [3.4e-15, 3.7e-15]}, "kT = 5 eV": {"value": 2.3e-14, "with_the_methods'_highest_and_lowest_ionisation_energies": [2.3e-14, 2.4e-14]}, "kT = 10 eV": {"value": 1.2e-13, "with_the_methods'_highest_and_lowest_ionisation_energies": [1.2e-13, 1.2e-13]}}, "on_G₀W₀'s_levels": {"G₀W₀_levels_[binding_eV,kinetic_eV,electrons,make-up]": [[9.7, 18.4, 2, "34% Si 3p, 28% Ge 4p"], [10.6, 27.4, 4, "65% C 2p"], [12.4, 15.1, 4, "56% H 1s, 37% Si 3p"], [13.9, 26.4, 6, "58% C 2p, 38% H 1s"], [14.4, 23.9, 6, "57% C 2p, 35% H 1s"], [15.8, 17.5, 2, "38% C 2p, 23% Ge 4s"], [18.0, 10.3, 2, "42% Si 3s, 32% H 1s"], [22.0, 33.8, 4, "51% C 2s, 38% H 1s"], [22.9, 27.4, 2, "47% C 2s, 32% H 1s"], [279.2, 435.5, 6, "99% C 1s", "DFT's"]], "BEB_cross_section_Å²": {"10 eV": 0.0594, "12 eV": 0.799, "15 eV": 2.97, "20 eV": 7.64, "30 eV": 13.8, "50 eV": 17.9, "70 eV": 18.3, "100 eV": 17.2, "200 eV": 13.0, "500 eV": 7.34, "1000 eV": 4.37}, "its_peak": {"eV": 64, "Å²": 18.4}, "BEB_rate_coefficient_for_Maxwellian_electrons_m³_per_s": {"kT = 2 eV": 4.8e-16, "kT = 3 eV": 4.1e-15, "kT = 5 eV": 2.7e-14, "kT = 10 eV": 1.4e-13}, "agreement": "Its first level, at 9.68 eV, is 3% above ωB97M-V's vertical ionisation energy. Its peak is 10% above that on Hartree–Fock's levels, and its rate at kT = 3 eV is 17% above theirs."}, "in_ωB97M-V": {"dipole_moment_D": 0.96, "mean_polarisability_Å³": 15.2}, "atoms_in_ωB97X-D3(BJ)_Å": "Ge 0.000 0.000 0.000; C -1.717 -0.899 0.270; H -1.594 -1.749 0.959; H -2.114 -1.281 -0.682; H -2.457 -0.209 0.702; C 0.667 0.637 1.726; H -0.038 1.350 2.179; H 1.639 1.139 1.610; H 0.795 -0.210 2.418; C 1.280 -1.278 -0.747; H 1.410 -2.129 -0.061; H 0.927 -1.665 -1.715; H 2.261 -0.805 -0.901; Si -0.272 1.829 -1.485; H -0.779 1.370 -2.809; H 1.023 2.532 -1.709; H -1.243 2.819 -0.941", "run_times": ["ωB97X-D3(BJ) relaxations of a neutral species, with its vibrations, and its single points in four functionals and with spin–orbit coupling, and its ions at that structure, its Hartree–Fock orbitals and its dipole in small fields, in PySCF (17 atoms): 463 s on 8 vCPUs (AMD EPYC).", "ωB97X-D3(BJ) single points of a neutral and its cation, with the neutral's Hartree–Fock orbitals and G0W0 levels, in PySCF (17 atoms): 94 s on 4 vCPUs (Intel Xeon)."]}